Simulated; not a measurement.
{"material": "CaSi on InGaAs₂(110)", "family": "semiconductors under one contact", "design": {"semiconductor": "InGaAs2", "face": "(110)", "contact": "CaSi"}, "name": "CaSi on InGaAs₂(110)", "semiconductor": "InGaAs2", "semiconductor_face": "(110)", "contact": "CaSi", "contact_structure": "CrB type", "contact_space_group": "Cmcm", "spin": "none, so any magnetic order is left out", "terminating_element": null, "segregated_element": null, "method": "Periodic cells of alternating semiconductor and contact, each with two interfaces and its own orientation of the contact, which takes the strain. The learned potential PET-MAD chose each cell's endings and arrangement. Our DFT code then relaxed all but the semiconductor's middle in r²SCAN (PAW, 480 eV). A barrier joins r²SCAN's Fermi level to the bulk's HSE06 band edges through the electrostatic potential in that middle, with spin–orbit coupling in the valence edge. It and the interface energy are means of the cell's two interfaces. The interface energy is against the bulk semiconductor and the strained contact, whose strain energy is the learned potential's, at the chemical potentials given, which are in the middle of any range that is left free, and against the pure element for any added atoms. That with no reservoir has each cell at the potentials that favour it least, of those that the two crystals allow with the difference between the two mixed elements held as given. A relaxation has settled once its forces are under 0.12 eV/Å and the next step promises under 0.03 eV, or once they are under 0.35 eV/Å and two steps have gained under 0.03 eV.", "check_against_measurements": {"summary": "The calculated electron barriers were compared with 84 published values, for cleanly laid metals and a few silicides on 16 semiconductors, and their difference between two semiconductors under one contact was 0.42 eV off (root mean square), or 0.38 eV without two partly finished cases. Diamond, SiC, GaN and ZnO were then set aside, as their barriers had been 0.6 to 1.2 eV off in separate checks of changing the contact, and on the other eleven it was 0.30 eV off, against 0.58 eV for predicting none, with barriers that were 0.16 eV too low on average, and nearly 0.4 eV on ZnS, ZnTe and CdTe. The difference between two contacts on one III–V crystal was worse than predicting none, and so was that between two nitrides or other such compounds on Si or Ge. On Ge, counting a later comparison, six of the seven contacts that were calculated under 0.35 eV measure 0.49 to 0.60. The ordered alloys, InAs, GaSb, AlSb, AlP, BP, BAs, BeTe, CdSe, the polar faces of CdS, compound contacts on any of these but Si and Ge, hole barriers, interface energies and the effect of changing the face are unchecked.", "properties": {"electron barrier": {"bar": "missed, with an error in a change of 0.42 eV, against a bar of 0.40 and 1.50 for predicting no change, once two partly finished cases are counted", "least_change_taken_as_resolved": "0.45 eV"}}, "failed": {"a barrier's change between two contacts on one III–V crystal": "an error in a change of 0.22 eV, against a bar of 0.40 and 0.17 for predicting no change", "a barrier's change between two nitrides or other such compounds on Si or Ge": "an error in a change of 0.36 eV, against a bar of 0.40 and 0.26 for predicting no change"}}, "notes": ["arsenic's chemical potential is against its layers as r²SCAN relaxed them, which lie much further apart than in grey arsenic", "every interface is clean and at 0 K; the search lets the outer 3 to 4 Å of each crystal mix, which for a reactive metal can take up most or all of the contact, as that may be only 11 Å thick", "the search is short and can miss the lowest arrangement, and the barriers have no image lowering or band bending", "the k-mesh is shifted to leave out the zone's centre, so states at a band's very edge aren't sampled; a negative barrier means that the Fermi level lies in the band, and its size is rough", "VASP supplied the band edges' small steps from the k-mesh to the true extrema, and the spin–orbit shift", "the two mixed elements' chemical potentials differ as the energies of formation of InAs and GaAs do, or as nearly as the contact allows", "InGaAs₂ is an ordered crystal, which stands for the alloy with equal parts"], "caution": "Some of these results are doubtful; see the notes after them.", "electron_barrier_eV": -0.39, "hole_barrier_eV": 0.91, "hse06_band_gap_eV": 0.52, "interface_energy_J_per_m2": -0.28, "interface_energy_with_no_reservoir_J_per_m2": 0.27, "values_are": "means over the cells", "cells_without_a_result": 0, "barrier_standard_error_eV": 0.18, "barrier_standard_error_is": "from these cells' scatter", "chemical_potentials_against_the_elements_eV": {"In": -0.36, "Ga": -0.49, "As": -0.36, "Ca": -0.61, "Si": -0.61}, "cells": [{"contact_face": "(110)", "contact_strains_percent": [6.5, 1.9], "area_angstrom2": 49.2, "formula": "As24Ca18Ga11In11Si12", "electron_barrier_eV": -0.6, "hole_barrier_eV": 1.12, "interface_energy_J_per_m2": -0.48, "rough_electron_barriers_at_the_semiconductors_upper_and_lower_faces_from_the_field_in_its_middle_eV": [-0.53, -0.68], "k_mesh": [4, 4, 1], "largest_force_eV_per_angstrom": 0.078, "relaxation_settled": true, "thickest_mixed_layer_angstrom": 2.5, "contact_atoms": 30, "contact_atoms_over_3.6_angstrom_from_the_semiconductors": 20, "structure_from_the_learned_potential": {"lattice_angstrom": [[4.154, 5.92, 0.0], [-4.154, 5.92, 0.0], [2.946, -1.03, 38.97]], "species": ["Si", "Si", "Si", "Si", "Ca", "Ca", "Ca", "Ca", "As", "As", "Ga", "Ca", "As", "As", "In", "In", "Ga", "Ga", "As", "As", "As", "In", "As", "In", "Ga", "As", "Ga", "As", "As", "In", "As", "In", "Ga", "As", "Ga", "As", "As", "In", "As", "In", "Ga", "As", "Ga", "As", "As", "As", "In", "In", "Ga", "Ga", "As", "As", "Ca", "In", "As", "As", "Ca", "Ca", "Ca", "Ca", "Si", "Si", "Si", "Si", "Ca", "Ca", "Ca", "Ca", "Si", "Si", "Si", "Si", "Ca", "Ca", "Ca", "Ca"], "cartesian_positions_angstrom": [[2.17, 5.892, -15.479], [-1.987, 5.89, -15.449], [0.094, 10.511, -14.768], [0.092, 4.606, -14.767], [0.117, 1.632, -13.873], [0.066, 7.532, -13.851], [2.173, 4.793, -12.446], [-1.981, 4.747, -12.279], [2.199, 7.707, -11.902], [-2.023, 7.789, -11.761], [0.166, 0.845, -10.63], [0.168, 7.539, -9.952], [-0.087, 4.847, -9.496], [0.239, 10.477, -9.474], [1.97, 3.326, -9.323], [-1.153, 2.561, -9.277], [0.032, 11.758, -7.313], [-0.081, 5.901, -7.216], [-2.094, 7.377, -7.365], [2.055, 7.207, -7.236], [0.0, 10.478, -5.193], [-2.077, 8.88, -5.193], [0.0, 4.557, -5.193], [-2.077, 2.96, -5.193], [-4.154, 5.92, -3.116], [-2.077, 7.283, -3.116], [0.0, 5.92, -3.116], [2.077, 7.283, -3.116], [0.0, 10.478, -1.038], [-2.077, 8.88, -1.038], [0.0, 4.557, -1.038], [-2.077, 2.96, -1.038], [-4.154, 5.92, 1.038], [-2.077, 7.283, 1.038], [0.0, 5.92, 1.038], [2.077, 7.283, 1.038], [0.0, 10.478, 3.116], [-2.077, 8.88, 3.116], [0.0, 4.557, 3.116], [-2.077, 2.96, 3.116], [-4.154, 5.92, 5.193], [-2.077, 7.283, 5.193], [0.0, 5.92, 5.193], [2.077, 7.283, 5.193], [-0.016, 4.588, 7.289], [0.032, 10.527, 7.316], [-2.059, 8.908, 7.149], [2.08, 8.811, 7.385], [-4.047, 6.277, 9.192], [-0.313, 5.854, 9.447], [-2.03, 7.544, 9.441], [2.088, 7.44, 9.723], [2.094, 4.407, 9.971], [-1.002, 3.83, 11.393], [0.724, 11.068, 11.388], [-1.108, 9.875, 12.524], [-1.298, 7.023, 12.698], [3.034, 6.916, 12.93], [0.9, 4.252, 14.297], [1.041, 10.164, 14.315], [0.976, 7.183, 15.224], [-3.218, 7.216, 15.293], [-1.116, 5.895, 15.867], [3.035, 5.913, 16.005], [-1.12, 8.788, 17.093], [-1.116, 2.87, 17.123], [-3.198, 6.092, 18.241], [0.96, 6.091, 18.23], [0.96, 9.013, 19.408], [0.956, 3.1, 19.421], [3.038, 7.686, 20.042], [-1.117, 7.674, 20.014], [-1.12, 10.602, 21.206], [-1.116, 4.685, 21.207], [0.959, 1.989, 22.333], [0.961, 7.913, 22.319]]}, "structure_relaxed_in_r2scan": {"lattice_angstrom": [[4.154, 5.92, 0.0], [-4.154, 5.92, 0.0], [2.944, -0.965, 38.942]], "species": ["Si", "Si", "Si", "Si", "Ca", "Ca", "Ca", "Ca", "As", "As", "Ga", "Ca", "As", "As", "In", "In", "Ga", "Ga", "As", "As", "As", "In", "As", "In", "Ga", "As", "Ga", "As", "As", "In", "As", "In", "Ga", "As", "Ga", "As", "As", "In", "As", "In", "Ga", "As", "Ga", "As", "As", "As", "In", "In", "Ga", "Ga", "As", "As", "Ca", "In", "As", "As", "Ca", "Ca", "Ca", "Ca", "Si", "Si", "Si", "Si", "Ca", "Ca", "Ca", "Ca", "Si", "Si", "Si", "Si", "Ca", "Ca", "Ca", "Ca"], "cartesian_positions_angstrom": [[2.172, 5.869, -15.447], [-1.982, 5.869, -15.415], [0.1, 10.554, -14.764], [0.091, 4.639, -14.762], [0.112, 1.637, -13.828], [0.073, 7.534, -13.838], [2.171, 4.801, -12.451], [-1.963, 4.751, -12.285], [2.172, 7.716, -11.859], [-1.979, 7.82, -11.75], [0.192, 0.847, -10.674], [0.157, 7.57, -9.89], [-0.157, 4.857, -9.509], [0.243, 10.495, -9.456], [1.96, 3.401, -9.316], [-1.112, 2.513, -9.276], [0.023, 11.78, -7.324], [-0.109, 5.912, -7.225], [-2.114, 7.405, -7.371], [2.039, 7.202, -7.22], [0.0, 10.478, -5.193], [-2.077, 8.88, -5.193], [0.0, 4.557, -5.193], [-2.077, 2.96, -5.193], [-4.154, 5.92, -3.116], [-2.077, 7.283, -3.116], [0.0, 5.92, -3.116], [2.077, 7.283, -3.116], [0.0, 10.478, -1.038], [-2.077, 8.88, -1.038], [0.0, 4.557, -1.038], [-2.077, 2.96, -1.038], [-4.154, 5.92, 1.038], [-2.077, 7.283, 1.038], [0.0, 5.92, 1.038], [2.077, 7.283, 1.038], [0.0, 10.478, 3.116], [-2.077, 8.88, 3.116], [0.0, 4.557, 3.116], [-2.077, 2.96, 3.116], [-4.154, 5.92, 5.193], [-2.077, 7.283, 5.193], [0.0, 5.92, 5.193], [2.077, 7.283, 5.193], [-0.034, 4.597, 7.277], [0.023, 10.526, 7.294], [-2.082, 8.912, 7.156], [2.08, 8.805, 7.414], [-4.069, 6.275, 9.186], [-0.264, 5.947, 9.433], [-2.065, 7.55, 9.43], [2.054, 7.421, 9.723], [2.067, 4.396, 9.995], [-0.955, 3.868, 11.353], [0.748, 11.034, 11.354], [-1.073, 9.887, 12.53], [-1.27, 7.034, 12.74], [3.064, 6.927, 12.933], [0.89, 4.276, 14.255], [1.041, 10.193, 14.348], [1.004, 7.168, 15.218], [-3.225, 7.2, 15.279], [-1.114, 5.957, 15.84], [3.04, 5.936, 15.975], [-1.117, 8.796, 17.086], [-1.109, 2.866, 17.123], [-3.184, 6.124, 18.225], [0.954, 6.12, 18.207], [0.968, 9.003, 19.418], [0.959, 3.084, 19.432], [3.036, 7.723, 20.024], [-1.113, 7.718, 20.004], [-1.119, 10.618, 21.208], [-1.112, 4.7, 21.21], [0.96, 2.047, 22.341], [0.964, 7.967, 22.329]]}}, {"contact_face": "(001)", "contact_strains_percent": [2.9, -1.7], "area_angstrom2": 73.8, "formula": "As39Ca25Ga18In19Si18", "electron_barrier_eV": -0.54, "hole_barrier_eV": 1.06, "interface_energy_J_per_m2": -0.29, "k_mesh": [4, 2, 1], "largest_force_eV_per_angstrom": 0.074, "relaxation_settled": true, "thickest_mixed_layer_angstrom": 3.6, "contact_atoms": 43, "contact_atoms_over_3.6_angstrom_from_the_semiconductors": 24, "structure_from_the_learned_potential": {"lattice_angstrom": [[0.0, 5.92, 0.0], [-12.462, 0.0, 0.0], [-3.204, -1.421, 41.091]], "species": ["Si", "Si", "Ca", "Si", "Ca", "Ca", "As", "As", "Ca", "Ca", "As", "Ca", "In", "As", "As", "Ga", "Ga", "Ga", "As", "As", "In", "As", "In", "As", "In", "Ga", "Ga", "Ga", "As", "As", "As", "As", "In", "As", "In", "As", "In", "Ga", "As", "Ga", "As", "Ga", "As", "As", "In", "As", "In", "As", "In", "Ga", "As", "Ga", "As", "Ga", "As", "As", "In", "As", "In", "As", "In", "Ga", "As", "Ga", "As", "Ga", "As", "As", "As", "As", "In", "In", "In", "Ga", "Ga", "As", "Ga", "As", "As", "Ca", "As", "As", "Ca", "In", "In", "Ca", "Ca", "As", "In", "Ca", "Si", "Ca", "Ca", "Si", "Si", "Si", "Si", "Si", "Ca", "Ca", "Ca", "Ca", "Ca", "Ca", "Si", "Si", "Si", "Si", "Si", "Si", "Ca", "Ca", "Ca", "Ca", "Ca", "Ca", "Si", "Si", "Si"], "cartesian_positions_angstrom": [[-9.113, 3.949, -16.518], [-0.922, 1.968, -16.363], [-6.172, 2.972, -16.362], [-5.017, 5.946, -16.358], [-10.5, 0.77, -16.167], [-1.848, 4.904, -15.978], [-8.544, 2.479, -14.723], [-4.39, 4.618, -14.392], [-7.225, 5.601, -14.226], [-3.756, 1.683, -14.069], [-11.972, 5.038, -13.716], [-12.394, 2.154, -13.566], [-9.675, 3.918, -12.798], [-6.264, 1.352, -11.813], [-2.11, 1.352, -11.639], [-4.24, 6.036, -11.182], [-12.41, 5.9, -11.415], [-8.447, 5.884, -11.314], [-10.341, 1.613, -11.36], [-4.172, 4.453, -9.366], [-6.301, 2.874, -9.543], [0.002, 4.57, -9.348], [-2.043, 2.907, -9.472], [-8.28, 4.6, -9.236], [-10.358, 3.022, -9.187], [-4.162, 5.904, -7.277], [-0.032, 5.929, -7.255], [-8.254, 5.954, -7.2], [-6.206, 1.401, -7.338], [-2.092, 1.381, -7.32], [-10.383, 1.328, -7.227], [-8.308, 4.557, -5.193], [-10.385, 2.96, -5.193], [-4.154, 4.557, -5.193], [-6.231, 2.96, -5.193], [-12.462, 4.557, -5.193], [-2.077, 2.96, -5.193], [-8.308, 0.0, -3.116], [-10.385, 1.363, -3.116], [-4.154, 0.0, -3.116], [-6.231, 1.363, -3.116], [-12.462, 0.0, -3.116], [-2.077, 1.363, -3.116], [-8.308, 4.557, -1.038], [-10.385, 2.96, -1.038], [-4.154, 4.557, -1.038], [-6.231, 2.96, -1.038], [-12.462, 4.557, -1.038], [-2.077, 2.96, -1.038], [-8.308, 0.0, 1.038], [-10.385, 1.363, 1.038], [-4.154, 0.0, 1.038], [-6.231, 1.363, 1.038], [-12.462, 0.0, 1.038], [-2.077, 1.363, 1.038], [-8.308, 4.557, 3.116], [-10.385, 2.96, 3.116], [-4.154, 4.557, 3.116], [-6.231, 2.96, 3.116], [-12.462, 4.557, 3.116], [-2.077, 2.96, 3.116], [-8.308, 0.0, 5.193], [-10.385, 1.363, 5.193], [-4.154, 0.0, 5.193], [-6.231, 1.363, 5.193], [-12.462, 0.0, 5.193], [-2.077, 1.363, 5.193], [-0.063, 4.521, 7.247], [-4.147, 4.558, 7.286], [-8.255, 4.569, 7.307], [-10.423, 3.018, 7.167], [-6.183, 2.912, 7.315], [-2.098, 2.88, 7.347], [-8.225, 6.075, 9.329], [-4.184, 5.951, 9.319], [-10.426, 1.356, 9.183], [-12.327, 5.733, 9.353], [-2.017, 1.274, 9.505], [-6.178, 1.578, 9.626], [-8.638, 3.207, 10.021], [-4.29, 4.581, 11.375], [-11.425, 4.785, 11.526], [-11.666, 1.923, 11.787], [-2.38, 2.596, 11.82], [-8.588, 5.432, 12.022], [-6.167, 2.756, 12.566], [-1.434, 5.429, 12.835], [-4.254, 0.455, 13.119], [-9.22, 1.7, 13.684], [-10.485, 4.326, 14.707], [-11.762, 1.221, 14.893], [-6.55, 5.902, 14.985], [-2.281, 2.21, 14.981], [-3.456, 5.078, 15.075], [-7.487, 2.91, 15.255], [-4.058, 0.53, 16.954], [0.13, 2.541, 16.869], [-8.228, 4.374, 16.994], [-5.225, 3.373, 16.981], [-1.016, 5.452, 16.869], [-9.429, 1.413, 16.981], [-2.252, 2.186, 18.872], [-10.588, 4.171, 18.884], [-6.423, 6.123, 18.879], [-3.431, 5.079, 18.874], [-11.772, 1.186, 18.871], [-7.613, 3.114, 18.97], [-4.046, 0.501, 20.829], [0.088, 2.516, 20.812], [-8.209, 4.516, 20.872], [-5.232, 3.437, 20.897], [-1.11, 5.406, 20.857], [-9.392, 1.486, 20.858], [-2.326, 2.145, 22.869], [-10.588, 4.221, 22.806], [-6.39, 6.18, 22.869], [-3.492, 5.118, 22.829], [-11.773, 1.157, 22.717], [-7.599, 3.194, 22.82]]}, "structure_relaxed_in_r2scan": {"lattice_angstrom": [[0.0, 5.92, 0.0], [-12.462, 0.0, 0.0], [-3.205, -1.428, 41.08]], "species": ["Si", "Si", "Ca", "Si", "Ca", "Ca", "As", "As", "Ca", "Ca", "As", "Ca", "In", "As", "As", "Ga", "Ga", "Ga", "As", "As", "In", "As", "In", "As", "In", "Ga", "Ga", "Ga", "As", "As", "As", "As", "In", "As", "In", "As", "In", "Ga", "As", "Ga", "As", "Ga", "As", "As", "In", "As", "In", "As", "In", "Ga", "As", "Ga", "As", "Ga", "As", "As", "In", "As", "In", "As", "In", "Ga", "As", "Ga", "As", "Ga", "As", "As", "As", "As", "In", "In", "In", "Ga", "Ga", "As", "Ga", "As", "As", "Ca", "As", "As", "Ca", "In", "In", "Ca", "Ca", "As", "In", "Ca", "Si", "Ca", "Ca", "Si", "Si", "Si", "Si", "Si", "Ca", "Ca", "Ca", "Ca", "Ca", "Ca", "Si", "Si", "Si", "Si", "Si", "Si", "Ca", "Ca", "Ca", "Ca", "Ca", "Ca", "Si", "Si", "Si"], "cartesian_positions_angstrom": [[-9.118, 3.958, -16.484], [-0.92, 1.954, -16.339], [-6.174, 2.977, -16.344], [-5.008, 5.956, -16.331], [-10.484, 0.785, -16.195], [-1.863, 4.887, -16.0], [-8.55, 2.47, -14.688], [-4.384, 4.642, -14.33], [-7.231, 5.587, -14.262], [-3.651, 1.704, -14.128], [-11.976, 5.012, -13.681], [-12.346, 2.133, -13.596], [-9.661, 3.919, -12.767], [-6.267, 1.363, -11.791], [-2.094, 1.361, -11.63], [-4.231, 6.028, -11.22], [-12.423, 5.888, -11.412], [-8.431, 5.906, -11.316], [-10.357, 1.602, -11.354], [-4.18, 4.46, -9.359], [-6.302, 2.874, -9.558], [-0.009, 4.575, -9.322], [-2.055, 2.915, -9.484], [-8.283, 4.596, -9.234], [-10.368, 3.017, -9.197], [-4.167, 5.906, -7.288], [-0.04, 5.937, -7.258], [-8.252, 5.95, -7.212], [-6.208, 1.407, -7.335], [-2.101, 1.387, -7.319], [-10.384, 1.328, -7.219], [-8.308, 4.557, -5.193], [-10.385, 2.96, -5.193], [-4.154, 4.557, -5.193], [-6.231, 2.96, -5.193], [-12.462, 4.557, -5.193], [-2.077, 2.96, -5.193], [-8.308, 0.0, -3.116], [-10.385, 1.363, -3.116], [-4.154, 0.0, -3.116], [-6.231, 1.363, -3.116], [-12.462, 0.0, -3.116], [-2.077, 1.363, -3.116], [-8.308, 4.557, -1.038], [-10.385, 2.96, -1.038], [-4.154, 4.557, -1.038], [-6.231, 2.96, -1.038], [-12.462, 4.557, -1.038], [-2.077, 2.96, -1.038], [-8.308, 0.0, 1.038], [-10.385, 1.363, 1.038], [-4.154, 0.0, 1.038], [-6.231, 1.363, 1.038], [-12.462, 0.0, 1.038], [-2.077, 1.363, 1.038], [-8.308, 4.557, 3.116], [-10.385, 2.96, 3.116], [-4.154, 4.557, 3.116], [-6.231, 2.96, 3.116], [-12.462, 4.557, 3.116], [-2.077, 2.96, 3.116], [-8.308, 0.0, 5.193], [-10.385, 1.363, 5.193], [-4.154, 0.0, 5.193], [-6.231, 1.363, 5.193], [-12.462, 0.0, 5.193], [-2.077, 1.363, 5.193], [-0.071, 4.536, 7.234], [-4.155, 4.567, 7.267], [-8.274, 4.588, 7.292], [-10.427, 3.031, 7.172], [-6.204, 2.933, 7.318], [-2.104, 2.889, 7.36], [-8.249, 6.081, 9.357], [-4.199, 5.96, 9.318], [-10.442, 1.38, 9.166], [-12.311, 5.726, 9.372], [-2.024, 1.277, 9.493], [-6.193, 1.597, 9.592], [-8.691, 3.234, 10.085], [-4.299, 4.561, 11.354], [-11.373, 4.8, 11.515], [-11.685, 1.957, 11.792], [-2.439, 2.584, 11.808], [-8.432, 5.434, 12.075], [-6.194, 2.773, 12.576], [-1.415, 5.409, 12.816], [-4.263, 0.425, 13.093], [-9.221, 1.67, 13.705], [-10.456, 4.354, 14.711], [-11.788, 1.242, 14.862], [-6.538, 5.903, 15.002], [-2.262, 2.205, 14.974], [-3.421, 5.071, 15.07], [-7.48, 2.909, 15.257], [-4.064, 0.497, 16.952], [0.121, 2.499, 16.862], [-8.23, 4.378, 16.994], [-5.224, 3.355, 16.975], [-1.008, 5.426, 16.886], [-9.411, 1.399, 16.978], [-2.242, 2.183, 18.861], [-10.581, 4.152, 18.88], [-6.428, 6.112, 18.868], [-3.416, 5.078, 18.869], [-11.759, 1.184, 18.869], [-7.612, 3.119, 18.966], [-4.052, 0.482, 20.826], [0.091, 2.493, 20.822], [-8.216, 4.494, 20.882], [-5.228, 3.433, 20.887], [-1.103, 5.399, 20.852], [-9.381, 1.476, 20.848], [-2.324, 2.14, 22.859], [-10.584, 4.207, 22.814], [-6.388, 6.178, 22.859], [-3.492, 5.104, 22.818], [-11.763, 1.163, 22.732], [-7.589, 3.202, 22.828]]}}, {"contact_face": "(001)", "contact_strains_percent": [4.8, -3.5], "area_angstrom2": 98.4, "formula": "As56Ca29Ga28In28Si21", "electron_barrier_eV": -0.03, "hole_barrier_eV": 0.55, "interface_energy_J_per_m2": -0.08, "k_mesh": [4, 2, 1], "largest_force_eV_per_angstrom": 0.066, "relaxation_settled": true, "thickest_mixed_layer_angstrom": 3.0, "contact_atoms": 50, "contact_atoms_over_3.6_angstrom_from_the_semiconductors": 23, "structure_from_the_learned_potential": {"lattice_angstrom": [[0.0, 5.92, 0.0], [-16.617, 0.0, 0.0], [-8.177, -2.207, 41.54]], "species": ["Ca", "Si", "Ca", "Si", "Si", "Ca", "Si", "Ca", "In", "As", "Si", "As", "Ca", "As", "Ca", "Ca", "In", "In", "Ca", "As", "In", "Ca", "As", "Ga", "Ga", "As", "As", "As", "Ga", "Ga", "As", "In", "As", "In", "As", "As", "In", "In", "Ga", "Ga", "Ga", "Ga", "As", "As", "As", "As", "As", "In", "As", "In", "As", "In", "As", "In", "Ga", "As", "Ga", "As", "Ga", "As", "Ga", "As", "As", "In", "As", "In", "As", "In", "As", "In", "Ga", "As", "Ga", "As", "Ga", "As", "Ga", "As", "As", "In", "As", "In", "As", "In", "As", "In", "Ga", "As", "Ga", "As", "Ga", "As", "Ga", "As", "As", "As", "As", "As", "In", "In", "In", "In", "Ga", "Ga", "Ga", "Ga", "As", "As", "As", "As", "As", "In", "Ga", "As", "As", "Ga", "Ga", "In", "Ca", "In", "As", "In", "As", "Ga", "Ca", "Ca", "Ca", "As", "As", "As", "Ca", "Ca", "Si", "Ca", "Si", "Ca", "Si", "Si", "Ca", "Ca", "Ca", "Ca", "Si", "Si", "Si", "Si", "Ca", "Ca", "Ca", "Ca", "Si", "Si", "Si", "Si", "Ca", "Ca", "Ca", "Ca", "Si", "Si", "Si", "Si"], "cartesian_positions_angstrom": [[-7.727, 1.845, -17.279], [-4.888, 0.373, -17.247], [-16.174, 4.593, -17.179], [-9.006, 4.785, -17.194], [-0.712, 1.656, -17.213], [-3.636, 3.186, -17.213], [-13.287, 3.116, -17.072], [-12.033, 6.061, -16.994], [-10.699, 3.157, -15.615], [-9.555, 0.54, -15.442], [-1.3, 3.024, -15.342], [-5.459, 1.884, -15.363], [-6.686, 5.046, -15.172], [-13.917, 4.557, -15.132], [-2.589, 5.994, -15.112], [-15.092, 1.555, -14.998], [-16.33, 4.276, -13.681], [-3.235, 2.68, -13.506], [-8.053, 2.199, -13.395], [-4.616, 4.752, -13.31], [-9.967, 4.901, -13.166], [-12.556, 3.25, -12.699], [-14.488, 1.328, -11.881], [-16.591, 5.886, -11.539], [-12.121, 5.976, -11.542], [-2.166, 1.268, -11.514], [-10.245, 1.68, -11.46], [-6.214, 1.417, -11.44], [-4.265, 5.852, -11.205], [-8.228, 5.904, -11.197], [-12.477, 4.605, -9.44], [-14.534, 2.897, -9.588], [-16.591, 4.564, -9.442], [-2.054, 2.94, -9.432], [-4.162, 4.48, -9.221], [-8.315, 4.558, -9.19], [-6.271, 2.924, -9.321], [-10.408, 3.022, -9.234], [-16.596, 5.908, -7.295], [-12.512, 5.917, -7.278], [-4.123, 5.924, -7.23], [-8.292, 5.966, -7.192], [-14.547, 1.413, -7.378], [-2.042, 1.37, -7.313], [-10.414, 1.342, -7.25], [-6.209, 1.356, -7.238], [-12.462, 4.557, -5.193], [-14.54, 2.96, -5.193], [-8.308, 4.557, -5.193], [-10.385, 2.96, -5.193], [-4.154, 4.557, -5.193], [-6.231, 2.96, -5.193], [-16.617, 4.557, -5.193], [-2.077, 2.96, -5.193], [-12.462, 0.0, -3.116], [-14.54, 1.363, -3.116], [-8.308, 0.0, -3.116], [-10.385, 1.363, -3.116], [-4.154, 0.0, -3.116], [-6.231, 1.363, -3.116], [-16.617, 0.0, -3.116], [-2.077, 1.363, -3.116], [-12.462, 4.557, -1.038], [-14.54, 2.96, -1.038], [-8.308, 4.557, -1.038], [-10.385, 2.96, -1.038], [-4.154, 4.557, -1.038], [-6.231, 2.96, -1.038], [-16.617, 4.557, -1.038], [-2.077, 2.96, -1.038], [-12.462, 0.0, 1.038], [-14.54, 1.363, 1.038], [-8.308, 0.0, 1.038], [-10.385, 1.363, 1.038], [-4.154, 0.0, 1.038], [-6.231, 1.363, 1.038], [-16.617, 0.0, 1.038], [-2.077, 1.363, 1.038], [-12.462, 4.557, 3.116], [-14.54, 2.96, 3.116], [-8.308, 4.557, 3.116], [-10.385, 2.96, 3.116], [-4.154, 4.557, 3.116], [-6.231, 2.96, 3.116], [-16.617, 4.557, 3.116], [-2.077, 2.96, 3.116], [-12.462, 0.0, 5.193], [-14.54, 1.363, 5.193], [-8.308, 0.0, 5.193], [-10.385, 1.363, 5.193], [-4.154, 0.0, 5.193], [-6.231, 1.363, 5.193], [-16.617, 0.0, 5.193], [-2.077, 1.363, 5.193], [-0.049, 4.532, 7.217], [-12.416, 4.521, 7.221], [-8.332, 4.546, 7.296], [-4.153, 4.588, 7.304], [-14.541, 3.014, 7.204], [-6.23, 2.973, 7.256], [-2.118, 2.93, 7.302], [-10.37, 2.867, 7.365], [-16.607, 5.863, 9.255], [-8.225, 5.859, 9.385], [-4.119, 5.915, 9.411], [-12.491, 5.828, 9.282], [-14.563, 1.318, 9.208], [-6.212, 1.365, 9.362], [-2.046, 1.394, 9.504], [-10.423, 1.322, 9.569], [-16.55, 4.402, 11.273], [-6.437, 3.33, 11.059], [-14.66, 2.72, 11.179], [-12.743, 4.267, 11.224], [-4.109, 4.561, 11.493], [-2.108, 2.999, 11.442], [-10.589, 2.817, 11.545], [-8.812, 4.82, 11.881], [-2.003, 6.115, 12.799], [-14.454, 6.042, 12.367], [-11.235, 1.63, 13.622], [-1.415, 3.207, 14.119], [-7.305, 2.559, 13.59], [-8.999, 0.648, 14.076], [-6.079, 5.381, 13.996], [-11.334, 4.522, 14.009], [-14.672, 2.546, 14.56], [-4.974, 2.231, 14.477], [-14.03, 5.516, 14.99], [-2.304, 0.947, 15.731], [-16.342, 5.33, 16.568], [-3.435, 3.929, 16.527], [-8.812, 5.503, 16.399], [-11.826, 1.039, 16.448], [-17.152, 2.373, 16.748], [-7.634, 2.5, 16.446], [-4.716, 0.944, 16.582], [-13.135, 3.998, 16.691], [-14.864, 2.442, 18.576], [-10.66, 4.065, 18.372], [-2.398, 0.949, 18.69], [-6.552, 5.444, 18.446], [-13.656, 5.392, 18.538], [-9.422, 0.984, 18.383], [-1.205, 3.78, 18.607], [-5.269, 2.375, 18.483], [-11.772, 0.968, 20.386], [-7.645, 2.396, 20.422], [-15.997, 5.352, 20.477], [-3.557, 3.847, 20.532], [-13.034, 4.008, 20.427], [-8.898, 5.48, 20.378], [-0.619, 2.465, 20.571], [-4.781, 0.981, 20.498], [-14.828, 2.567, 22.41], [-10.708, 4.006, 22.367], [-2.447, 1.018, 22.497], [-6.579, 5.417, 22.414], [-13.573, 5.422, 22.33], [-9.439, 0.898, 22.364], [-1.207, 3.917, 22.444], [-5.327, 2.34, 22.48]]}, "structure_relaxed_in_r2scan": {"lattice_angstrom": [[0.0, 5.92, 0.0], [-16.617, 0.0, 0.0], [-8.158, -2.252, 41.553]], "species": ["Ca", "Si", "Ca", "Si", "Si", "Ca", "Si", "Ca", "In", "As", "Si", "As", "Ca", "As", "Ca", "Ca", "In", "In", "Ca", "As", "In", "Ca", "As", "Ga", "Ga", "As", "As", "As", "Ga", "Ga", "As", "In", "As", "In", "As", "As", "In", "In", "Ga", "Ga", "Ga", "Ga", "As", "As", "As", "As", "As", "In", "As", "In", "As", "In", "As", "In", "Ga", "As", "Ga", "As", "Ga", "As", "Ga", "As", "As", "In", "As", "In", "As", "In", "As", "In", "Ga", "As", "Ga", "As", "Ga", "As", "Ga", "As", "As", "In", "As", "In", "As", "In", "As", "In", "Ga", "As", "Ga", "As", "Ga", "As", "Ga", "As", "As", "As", "As", "As", "In", "In", "In", "In", "Ga", "Ga", "Ga", "Ga", "As", "As", "As", "As", "As", "In", "Ga", "As", "As", "Ga", "Ga", "In", "Ca", "In", "As", "In", "As", "Ga", "Ca", "Ca", "Ca", "As", "As", "As", "Ca", "Ca", "Si", "Ca", "Si", "Ca", "Si", "Si", "Ca", "Ca", "Ca", "Ca", "Si", "Si", "Si", "Si", "Ca", "Ca", "Ca", "Ca", "Si", "Si", "Si", "Si", "Ca", "Ca", "Ca", "Ca", "Si", "Si", "Si", "Si"], "cartesian_positions_angstrom": [[-7.754, 1.866, -17.261], [-4.965, 0.401, -17.299], [-16.198, 4.68, -17.165], [-9.004, 4.756, -17.19], [-0.779, 1.718, -17.252], [-3.7, 3.222, -17.235], [-13.287, 3.148, -17.092], [-12.051, 6.101, -16.934], [-10.631, 3.173, -15.605], [-9.582, 0.539, -15.444], [-1.393, 3.14, -15.456], [-5.458, 1.877, -15.368], [-6.674, 5.051, -15.192], [-13.889, 4.545, -15.139], [-2.647, 6.057, -15.198], [-15.223, 1.715, -14.914], [-16.482, 4.808, -14.051], [-3.064, 2.737, -13.45], [-8.082, 2.212, -13.41], [-4.603, 4.712, -13.318], [-9.967, 4.932, -13.15], [-12.515, 3.178, -12.744], [-14.434, 1.284, -11.801], [-16.532, 5.72, -11.563], [-12.132, 5.976, -11.499], [-2.115, 1.227, -11.486], [-10.241, 1.688, -11.454], [-6.236, 1.402, -11.46], [-4.25, 5.87, -11.244], [-8.267, 5.923, -11.158], [-12.479, 4.601, -9.407], [-14.516, 2.863, -9.581], [-16.577, 4.519, -9.389], [-2.054, 2.924, -9.442], [-4.159, 4.485, -9.248], [-8.298, 4.555, -9.165], [-6.258, 2.918, -9.348], [-10.4, 3.035, -9.219], [-16.594, 5.897, -7.296], [-12.512, 5.92, -7.27], [-4.122, 5.914, -7.245], [-8.283, 5.975, -7.188], [-14.545, 1.401, -7.354], [-2.046, 1.362, -7.308], [-10.41, 1.335, -7.247], [-6.202, 1.362, -7.246], [-12.462, 4.557, -5.193], [-14.54, 2.96, -5.193], [-8.308, 4.557, -5.193], [-10.385, 2.96, -5.193], [-4.154, 4.557, -5.193], [-6.231, 2.96, -5.193], [-16.617, 4.557, -5.193], [-2.077, 2.96, -5.193], [-12.462, 0.0, -3.116], [-14.54, 1.363, -3.116], [-8.308, 0.0, -3.116], [-10.385, 1.363, -3.116], [-4.154, 0.0, -3.116], [-6.231, 1.363, -3.116], [-16.617, 0.0, -3.116], [-2.077, 1.363, -3.116], [-12.462, 4.557, -1.038], [-14.54, 2.96, -1.038], [-8.308, 4.557, -1.038], [-10.385, 2.96, -1.038], [-4.154, 4.557, -1.038], [-6.231, 2.96, -1.038], [-16.617, 4.557, -1.038], [-2.077, 2.96, -1.038], [-12.462, 0.0, 1.038], [-14.54, 1.363, 1.038], [-8.308, 0.0, 1.038], [-10.385, 1.363, 1.038], [-4.154, 0.0, 1.038], [-6.231, 1.363, 1.038], [-16.617, 0.0, 1.038], [-2.077, 1.363, 1.038], [-12.462, 4.557, 3.116], [-14.54, 2.96, 3.116], [-8.308, 4.557, 3.116], [-10.385, 2.96, 3.116], [-4.154, 4.557, 3.116], [-6.231, 2.96, 3.116], [-16.617, 4.557, 3.116], [-2.077, 2.96, 3.116], [-12.462, 0.0, 5.193], [-14.54, 1.363, 5.193], [-8.308, 0.0, 5.193], [-10.385, 1.363, 5.193], [-4.154, 0.0, 5.193], [-6.231, 1.363, 5.193], [-16.617, 0.0, 5.193], [-2.077, 1.363, 5.193], [-0.07, 4.54, 7.241], [-12.475, 4.55, 7.177], [-8.318, 4.614, 7.314], [-4.151, 4.557, 7.296], [-14.583, 3.011, 7.207], [-6.249, 2.958, 7.303], [-2.12, 2.892, 7.346], [-10.376, 3.0, 7.263], [-16.584, 5.813, 9.348], [-8.435, 5.98, 9.44], [-4.147, 5.827, 9.447], [-12.481, 5.923, 9.188], [-14.585, 1.35, 9.225], [-6.236, 1.299, 9.364], [-2.054, 1.318, 9.539], [-10.499, 1.492, 9.398], [-16.492, 4.403, 11.398], [-6.388, 3.16, 11.169], [-14.563, 2.849, 11.142], [-12.615, 4.354, 11.132], [-4.031, 4.413, 11.502], [-1.926, 2.996, 11.398], [-10.48, 2.906, 11.427], [-8.634, 4.78, 11.748], [-1.995, 6.03, 12.823], [-13.438, 6.522, 12.468], [-11.107, 1.6, 13.563], [-1.636, 3.106, 14.182], [-7.201, 2.354, 13.672], [-8.867, 0.461, 14.005], [-5.979, 5.233, 13.849], [-11.222, 4.44, 14.028], [-14.951, 2.575, 14.539], [-4.901, 1.999, 14.564], [-14.146, 5.43, 14.855], [-2.234, 0.891, 15.788], [-16.314, 5.344, 16.616], [-3.462, 3.857, 16.585], [-8.868, 5.401, 16.372], [-11.896, 1.005, 16.371], [-17.123, 2.369, 16.746], [-7.617, 2.411, 16.453], [-4.716, 0.838, 16.693], [-13.15, 4.029, 16.596], [-14.872, 2.45, 18.544], [-10.7, 4.029, 18.331], [-2.403, 0.902, 18.687], [-6.594, 5.398, 18.454], [-13.665, 5.38, 18.509], [-9.453, 0.923, 18.346], [-1.199, 3.756, 18.624], [-5.295, 2.304, 18.531], [-11.79, 0.956, 20.351], [-7.685, 2.379, 20.413], [-16.032, 5.341, 20.466], [-3.559, 3.819, 20.546], [-13.072, 4.011, 20.399], [-8.956, 5.489, 20.357], [-0.646, 2.44, 20.569], [-4.805, 0.978, 20.531], [-14.866, 2.543, 22.391], [-10.718, 3.993, 22.351], [-2.444, 0.973, 22.517], [-6.606, 5.418, 22.435], [-13.582, 5.395, 22.303], [-9.469, 0.903, 22.338], [-1.182, 3.866, 22.446], [-5.332, 2.314, 22.5]]}}], "notes_on_the_results": {"notes": ["in cell 1 the two interfaces together are rich in the semiconductor's anions, as the search could choose among a face's endings and add atoms; a real contact with fewer to draw on could have another barrier", "at electron barriers under 0.17 eV the Fermi level is inside r²SCAN's own conduction band, whose electrons may hold the barrier up", "in all of its cells the two crystals have mixed, so the interface isn't abrupt: the barrier there is that of the mixed layer found, and not of the contact's own crystal and face, and the interface energy includes the heat of that reaction, as far as this thin cell and short search let it go", "the search could add or remove atoms at the chemical potentials given, as if from a reservoir, and the interface energy includes what that gained; had the two crystals been their only source, with pure elements left over or the alloy's proportions shifted, the same cells would give 0.27 J/m², or less if those elements reacted in turn", "the calculated gap is 0.2 to 0.4 eV narrower than the measured one"]}, "run_times": ["structure search with the learned potential PET-MAD, 6 runs (76 to 162 atoms): 324 to 749 s each on 16 vCPUs (AMD EPYC).", "r²SCAN relaxation in our DFT code, 3 runs (76 to 162 atoms): 76 to 535 s each on 16 vCPUs (AMD EPYC).", "r²SCAN single point in our DFT code (76 atoms): 238 s on 16 vCPUs (AMD EPYC).", "r²SCAN single point in our DFT code (119 atoms): 182 s on 16 vCPUs (AMD EPYC).", "r²SCAN single point in our DFT code (162 atoms): 133 s on 60 vCPUs (Intel Xeon)."]}